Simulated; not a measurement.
{"formula": "LaPO4", "space_group": "P2_1/c", "property": "the elastic constants, and the bulk, shear and Young's moduli", "method": {"name": "small strains, starting from the crystal as relaxed in r²SCAN+rVV10", "program": "our DFT code", "run_in": "r²SCAN+rVV10", "as_run": ["Our DFT code strained the relaxed crystal, in r²SCAN+rVV10."], "in_general": "The cell is strained slightly along each independent direction, its atoms are relaxed, and the elastic constants are read from the stresses, in the ground state's own method and magnetic order. The moduli are Hill's means for a dense polycrystal at 0 K. They say how a perfect crystal gives at first, and nothing of when it yields or breaks. Our DFT code, VASP or ABINIT gives the forces and stresses, and our own scripts fit the constants to them. Outside our DFT code they also relax the atoms, and they correct VASP's stress for its cutoff."}, "notes": ["Our DFT code strained the relaxed crystal, in r²SCAN+rVV10."], "structure": {"cell": {"a": 6.494, "b": 7.066, "c": 8.281, "beta": 126.68}, "sites": [["La", "4e", 0.1787, 0.1605, 0.281], ["P", "4e", 0.3093, 0.6647, 0.1955], ["O", "4e", 0.1178, 0.6678, 0.6197], ["O", "4e", 0.1982, 0.5079, 0.2515], ["O", "4e", 0.3281, 0.6093, 0.0247], ["O", "4e", 0.4152, 0.2158, 0.1281]], "relaxed_in": "r²SCAN+rVV10", "starting_structure": "a measured one from the Crystallography Open Database"}, "values": {"bulk_modulus_in_GPa": 122, "shear_modulus_in_GPa": 56, "Young's_modulus_in_GPa": 146}, "notes_on_the_results": {"notes": ["Elastic constants in GPa (atoms relaxed under strains of about 1%, x along a and y in the plane of a and b): C₁₁ = 263, C₁₂ = 75.8, C₁₃ = 72.4, C₂₂ = 221, C₂₃ = 71.9, C₃₃ = 200, C₄₄ = 48.4, C₅₅ = 44.9, C₆₆ = 48.3, C₁₅ = −2.3, C₂₅ = −17.0, C₃₅ = −18.0, C₄₆ = −13.2.", "A polycrystal, by Hill's mean: bulk modulus 122 GPa, shear modulus 56.0 GPa, Young's modulus 146 GPa, Poisson's ratio 0.30."]}, "run_times": {"this_calculation": ["Our DFT code, r²SCAN+rVV10 relaxation in a fixed cell for the elastic constants, 9 runs (24 atoms, 60 k-points): from 19 s (3 steps) to 72 s (6 steps) on 16 vCPUs, summing to 7.9 min."]}}